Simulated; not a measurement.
{"formula": "NaTl2RhCl6", "space_group": "Fm-3m", "property": "Bader charges", "method": {"name": "r²SCAN+rVV10, with Bader's analysis of the density", "program": "our DFT code", "known_error": "In our tests on over 100 crystals, our DFT code's and VASP's mean charges of an element differed by 0.01 e in the median, and by about 0.3 e at most, in perchlorates, where our DFT code's match a calculation with all the electrons."}, "notes": ["A Bader charge is not an oxidation state: in a salt it's usually smaller, and in an alloy it also counts how the atoms share the space.", "Our own script averages the atoms' charges, and gives any maximum of the density on a bond between two like atoms of a non-metal or metalloid to those atoms.", "The values leave out spin–orbit coupling.", "The remaining notes are on the crystal's structure and ground state.", "In our tests on compounds of Rh, Ir, Pd, Pt or Au with oxygen or a halogen, the gap in r²SCAN+rVV10 was typically 30 to 50% narrower than HSE06's, which may itself be too wide."], "structure": {"cell": {"a": 9.951}, "sites": [["Na", "4a", 0, 0, 0], ["Tl", "8c", 0.25, 0.25, 0.25], ["Rh", "4b", 0.5, 0.5, 0.5], ["Cl", "24e", 0.2655, 0, 0]], "relaxed_in": "r²SCAN+rVV10", "starting_structure": "a calculated one from the Alexandria database"}, "values": {"mean_charges_e": {"Na": 0.88, "Tl": 0.8, "Rh": 1.05, "Cl": -0.59}, "mean_basin_volumes_Å3": {"Na": 8.2, "Tl": 31.0, "Rh": 12.8, "Cl": 27.2}}, "ground_state": {"method": "r²SCAN+rVV10", "program": "our DFT code", "energy_above_hull_meV_per_atom": 27, "magnetic_order": "none"}, "run_times": {"this_property": ["Our DFT code, r²SCAN+rVV10 single point with Bader charges (10 atoms, 6×6×6 k-mesh): 15 s on 4 vCPUs (Intel Xeon)."]}}